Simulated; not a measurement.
{"step": "Al(CH3CH(CH2)CH3)(EtCp)* → Al(CH3CH(CH2)CH3)* + (EtCp)*", "abbreviations": {"CH3CH(CH2)CH3": "isobutyl, C4H9", "EtCp": "ethylcyclopentadienyl, C7H9"}, "face": "RuAl(100)", "about": "Part of a network of reactions for the thermal atomic layer deposition of RuAl on itself. The slab was cut from the crystal at rev-vdW-DF2's lattice (a = 2.993 Å), and is 8.8 Å thick, with its lowest 57% of atoms held and Al outermost. In rev-vdW-DF2 it had the lowest surface energy of 8 endings of 5 low-index faces that aren't polar, each in its smallest cell, at chemical potentials midway between those of the film's equilibria with its two neighbouring solids. In rev-vdW-DF2's tests of this slab with Cl, CO and an adatom, a finer k-mesh than the energies' moved an energy of adsorption by up to 0.02 eV (0.9%), a wider cell (where the site was the same) by 0.02 eV (0.9%), and more held layers by 0.02 eV (1.2%), where the percentages are of those energies' mean size.", "method": "Plane-wave PAW DFT in our DFT code. rev-vdW-DF2 made the structures and vibrations, from starts that learned potentials proposed, and r²SCAN+rVV10, optB88-vdW and RPBE are single points on those structures. optB88-vdW is close kin to rev-vdW-DF2, so their agreement shows little, and RPBE has no dispersion, so it binds large fragments too weakly. A star marks what is adsorbed. Each fragment is alone in its cell on a clean face, where a film that grows is crowded and rough. Energies are electronic, with no zero-point energy unless they say so. The slab is Al72Ru54, with its lowest 72 atoms held, in a cell of 1.61 nm² by 27.5 Å, with a dipole correction. Its k-mesh is 2×2 shifted for structures and 3×3 for energies, which are extrapolated from a Gaussian smearing of 0.2 eV. Each energy had a search for lower electronic states. rev-vdW-DF2's also tested for a magnet, and the other methods have spin only where it found one. Wavenumbers are with the slab held still, so by the reduced mass the stretch of a bond to one of its atoms is too low, by up to about half where that atom is much the lighter. Reactants and products are each at their lowest found, and apart, from runs that aren't among those timed here. Atoms count as bonded within 1.22 times the sum of their covalent radii plus 0.1 Å, and hollows of different stacking aren't told apart.", "search": "The learned potential PET-MAD began 32 scans, and refined the lowest, which it also tried at 24 other places. Another learned potential climbed from 32 copies of the lowest tops. DFT tried 2 of the lowest paths, and a lower one may exist. Moves between sites and conformers are taken to be faster than the step. One calculator jumped between all these structures, which is the likely cause of any warning on its trajectory's energy.", "known_errors": ["Against 15 barriers of small molecules on Ru, Rh, Ir and NiAl, derived from measurements (three are those of functionals that match molecular beams, one of them RPBE), the mean absolute error was 0.41 eV (46% of the mean size) in rev-vdW-DF2, 0.50 (55%) in r²SCAN+rVV10, 0.35 (39%) in optB88-vdW and 0.16 (18%) in RPBE. On average rev-vdW-DF2 put the 7 from the gas 0.56 eV (77%) too low, the 5 splittings on the surface 0.29 eV (31%) too low and the 3 recombinations 0.28 eV (22%) too high. In rev-vdW-DF2, 29 differences between them of over 0.2 eV (0.87 on average) were 58% off, and 86% had the right sign. So rev-vdW-DF2 missed our pass mark (0.2 eV and 25%, with differences under 50% off and 85% right in sign). RPBE met it. Trends between faces are barely tested. No measured case had a halogen, a precursor or a large ligand, or was on Mo or a silicide.", "In all 26 whole reactions that were checked against tabulated enthalpies (of metal halides, carbonyls and RuO₄), all four methods put the way from the gaseous precursor to the film too far uphill, by a mean 1.6 to 1.9 eV a molecule (47% to 57% of the mean size). Their spread doesn't show this error, and how it's shared among the steps is unknown.", "A random 162 steps were searched again on PET-MAD alone, about three times as hard and from another seed. In rev-vdW-DF2 its top was over 0.1 eV lower (about 14% of a typical barrier) in 24, and that much higher in 11. Only 10 of the lower ones were converged saddles that lead to the products, and those were at most 0.5 eV lower.", "As a test of the program alone, VASP made r²SCAN+rVV10 single points on the same structures for 1099 steps of smaller fragments without spin. Its barriers differed from our DFT code's by a mean 0.004 eV (0.6% of their mean size), and by at most 0.03."], "outcome": "The top is a saddle that was converged on DFT's forces, with a negative curvature along its mode. DFT relaxations from its two sides gave the structures before and after it. Those could stop at 0.05 eV/Å, so either may be a shelf and no true minimum.", "top_above_the_reactants_eV": {"r²SCAN+rVV10": 1.37, "optB88-vdW": 0.83, "RPBE": 0.73}, "reaction_energy_eV": {"rev-vdW-DF2": 0.4, "r²SCAN+rVV10": 0.6, "optB88-vdW": 0.41, "RPBE": 0.03, "range": "0.57 eV, 158% of their mean size (0.20 eV without RPBE)", "signs": "too near zero to tell"}, "rates": {"about": "By transition-state theory, at kT/h over the highest in free energy of the top and the two sides, with no tunnelling, diffusion or count of equivalent paths. Where two fragments meet, a constant is per site, and is to be multiplied by both coverages. The adsorbate's atoms vibrate harmonically on a rigid slab, with imaginary modes and those under 50 cm⁻¹ raised to that, which understates the entropy of what is loosely bound.", "°C": [200, 300, 400], "forward": {"rev-vdW-DF2_zero_point_change_to_the_top_eV": -0.04, "rev-vdW-DF2_prefactor_over_the_top_at_300_°C_per_s": "1.3e+13", "log10_rate_constant_per_s": {"rev-vdW-DF2": [3.7, 5.4, 6.6], "r²SCAN+rVV10": [-1.0, 1.5, 3.3], "optB88-vdW": [4.7, 6.2, 7.3], "RPBE": [5.8, 7.1, 8.1], "range": [6.8, 5.6, 4.8], "range_without_RPBE": [5.7, 4.7, 4.0]}}, "backward": {"rev-vdW-DF2_zero_point_change_to_the_top_eV": -0.04, "rev-vdW-DF2_prefactor_over_the_top_at_300_°C_per_s": "2.1e+11", "log10_rate_constant_per_s": {"rev-vdW-DF2": [6.2, 7.0, 7.7], "r²SCAN+rVV10": [3.6, 4.9, 5.8], "optB88-vdW": [7.3, 7.9, 8.4], "RPBE": [4.4, 5.6, 6.4], "range": [3.7, 3.0, 2.6], "range_without_RPBE": [3.7, 3.0, 2.6]}}}, "in_rev-vdW-DF2": {"apart": {"Al(CH3CH(CH2)CH3)(EtCp)*": "Al to 4 Al and 1 Ru; C to 1 Al (×3)", "Al(CH3CH(CH2)CH3)*": "Al to 4 Al and 1 Ru; C to 1 Al", "(EtCp)*": "C to 1 Al"}, "along_the_path": {"before": {"eV_against_the_top_on_the_structures_mesh": -0.83, "parting_Al1–C23_Å": 2.13, "bonded": "Al to 4 Al and 1 Ru; C to 1 Al (×3)"}, "top": {"eV_against_the_top_on_the_structures_mesh": 0.0, "parting_Al1–C23_Å": 2.8, "bonded": "Al to 2 Al; C to 1 Al (×3)"}, "after": {"eV_against_the_top_on_the_structures_mesh": -0.35, "parting_Al1–C23_Å": 4.88, "bonded": "Al to 4 Al; C to 1 Al (×4)"}}, "at_the_top": {"bonds_to_the_slab_Å": {"Al1–Al(s)": [2.52, 2.86], "C23–Al(s)": [2.13], "C25–Al(s)": [2.06], "C27–Al(s)": [2.08]}, "own_bonds_Å": {"Al1–C2": 2.0, "C2–C5": 1.54, "C5–C7": 1.53, "C5–C11": 1.53, "C15–C19": 1.53, "C19–C22": 1.5, "C22–C23": 1.49, "C23–C25": 1.57, "C25–C27": 1.57, "C22–C29": 1.38, "C27–C29": 1.48}, "bader_charge_e": -2.31, "bader_charges_e": {"Al1": 0.56, "C2": -0.67, "C5": 0.08, "C7": 0.03, "C11": 0.01, "C15": 0.02, "C19": 0.04, "C22": -0.11, "C23": -0.59, "C25": -0.6, "C27": -0.54, "C29": -0.19}, "work_function_eV": {"clean": 3.39, "with_it": 3.56}, "largest_move_of_a_slab_atom_Å": 0.23, "wavenumbers_cm-1": "54i 46 55 69 73 82 88 113 121 146 157 172 175 203 232 247 276 290 317 341 366 396 414 436 505 530 585 599 617 704 740 772 800 806 836 853 885 894 926 930 935 971 984 990 998 1034 1041 1055 1127 1132 1149 1153 1179 1202 1209 1237 1249 1297 1303 1330 1342 1357 1362 1384 1399 1428 1434 1441 1447 1450 1451 1517 2740 2839 2853 2886 2898 2901 2907 2921 2922 2924 2940 2969 2971 2983 2985 2998 3005 3056", "structure_Å": "Al1 0.00 0.00 2.23; C2 -0.58 -0.75 3.99; H3 -1.32 -0.10 4.49; H4 0.34 -0.68 4.60; C5 -1.08 -2.22 3.99; H6 -0.47 -2.80 3.27; C7 -0.92 -2.86 5.37; H8 -1.49 -2.30 6.12; H9 0.14 -2.86 5.68; H10 -1.28 -3.90 5.37; C11 -2.54 -2.31 3.53; H12 -2.69 -1.82 2.55; H13 -3.20 -1.80 4.25; H14 -2.87 -3.36 3.45; C15 -1.85 6.01 3.52; H16 -2.61 5.87 4.30; H17 -1.10 6.71 3.90; H18 -2.35 6.49 2.66; C19 -1.20 4.69 3.12; H20 -0.70 4.24 4.00; H21 -0.38 4.87 2.40; C22 -2.11 3.64 2.56; C23 -1.61 2.29 2.17; H24 -0.88 1.97 2.96; C25 -2.88 1.38 2.07; H26 -2.94 0.70 2.94; C27 -4.09 2.38 2.11; H28 -4.89 2.08 2.82; C29 -3.49 3.68 2.48; H30 -4.08 4.55 2.77; Al(s) -0.74 -1.67 0.02; Al(s) 1.39 0.41 0.16; Al(s) -0.80 2.49 0.21; Al(s) -2.87 0.46 0.23; Al(s) -4.91 2.50 0.20"}}, "notes": ["Whatever has over nine atoms other than H is in a wider cell than the rest. Each energy is taken against its own cell's clean slab."], "run_times": ["a search for a fragment's poses with the learned potential PET-MAD (156 atoms): 1,900 s on 16 vCPUs (AMD EPYC).", "a search for a step's saddles with the learned potential PET-MAD (156 atoms): 2,202 s on 16 vCPUs (Intel Xeon).", "rev-vdW-DF2 search for a saddle and its ends in our DFT code, with the learned potential PET-MAD choosing the steps, 2 runs (156 atoms): 486 to 4,109 s each on 16 vCPUs (AMD EPYC, Intel Xeon).", "rev-vdW-DF2 relaxation of a slab in our DFT code (126 atoms): 84 s on 16 vCPUs (AMD EPYC).", "rev-vdW-DF2 single point on a slab in our DFT code, with a search for lower electronic states, 3 runs (126 to 156 atoms): 52 to 442 s each on 16 vCPUs (AMD EPYC).", "r²SCAN+rVV10 single point on a slab in our DFT code, with a search for lower electronic states, 2 runs (126 to 156 atoms): 273 to 325 s each on 16 vCPUs (AMD EPYC).", "optB88-vdW single point on a slab in our DFT code, with a search for lower electronic states, 2 runs (126 to 156 atoms): 91 to 179 s each on 16 vCPUs (AMD EPYC, Intel Xeon).", "RPBE single point on a slab in our DFT code, with a search for lower electronic states, 2 runs (126 to 156 atoms): 63 to 69 s each on 16 vCPUs (AMD EPYC).", "searches for saddles and their ends with a learned potential, and not DFT (156 atoms): 40 s on one shared H100.", "rev-vdW-DF2 force constants of an adsorbate by finite differences in our DFT code, 5 runs (156 atoms): 873 to 1,507 s each on 16 vCPUs (AMD EPYC)."]}